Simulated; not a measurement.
{"material": "amorphous Si₃N₄", "defect": "Sb in place of Si", "method": "These results are calculated by density functional theory, in the hybrid HSE06 unless a key names another functional. The film is modelled by 6 periodic cells, with no surface, which were chosen from 32 for a low energy, a wide gap and few dangling bonds. First learned NEP potentials quenched them from the melt at about 20 K/ps and a chosen density, with springs against gas molecules, and the learned PET-MAD-S 1.6 annealed those. r²SCAN then aged each by keeping whichever of over 100 local disturbances lowered it, and r²SCAN+rVV10 relaxed it to zero stress. Plain r²SCAN then relaxed its atoms once more. Each site is a random Si atom of a cell. The film only relaxes about the defect, and isn't melted or annealed with it, so an impurity that was there during growth may be bonded otherwise. Our plane-wave PAW DFT code relaxed each charge at fixed volume and spin, first in r²SCAN (500 eV) from distorted starts and from the neighbouring charges' structures, and then in HSE06 (450 eV) from the best of those, at Γ. Spin–orbit coupling and zero-point motion are left out. Charged cells have Kumagai and Oba's correction, and vertical levels that of Gake et al., both in our own code, with the film's dielectric constants from perturbation theory in r²SCAN, at Γ in one to three of its cells.", "known_error": "In our tests, mostly on vacancies, H and main-group guests in oxides and nitrides, a site's thermodynamic level in HSE06 moved by 0.05 eV in VASP at the same structures (root mean square), by 0.2 in a cell four times as large, and by 0.2 with 60% more starts, which moved a mean of six sites by 0.1. Most hardly moved, and a few by 1 eV or more. Those starts moved HSE06's vertical levels by 0.4 eV, and formation energies in both HSE06 and r²SCAN by 0.2, apart from two sites in Si₃N₄. Where we compared them, HSE06's gaps of such cells lay from about 1.5 eV under measured ones (SiO₂ and AlN) to about 1 over (Nb₂O₅), so whether a level near an edge is in a real film's gap isn't settled.", "check_against_measurements": "We found no measured level of an identified defect in an amorphous nitride. In HSE06, eleven vertical levels in amorphous oxides were 0.9 eV from measured absorption, photoemission and detrapping energies (root mean square), which misses our bar of 0.6, though an absorption also has the attraction that these leave out. The error in a change was 1.2 eV, against 2.1 for predicting none. HSE06's thermodynamic levels in two silicate glasses failed against redox potentials in melts: under 80% of pairs were in order, and changes were worse than predicting none. A melt compensates each charge and these cells don't, and the errors follow the defect's charge, by about 1 eV for each unit.", "definitions": "A level is the Fermi level at which two relaxed charges are equal in energy, whatever barrier lies between them. A vertical level keeps the atoms of its first charge, and has no attraction between electron and hole. Each method's edges are its own highest filled and lowest empty levels of the same cell with nothing added. They can be tail states, and they and the film's own traps can lie on the miscoordinated atoms that a fast quench leaves. U is the level at which a charge gains an electron less that at which it loses one. It is given only at sites where every carrier is on or beside the defect, and the spin on the Sb changes in both steps with no bond between anions made or broken, so its mean needn't be the difference of the mean levels. A carrier counts as spread if under about half of it lies in a sphere of 15 atoms' volume. So small a cell can't hold a shallow, hydrogen-like state. A state with no unpaired electron is spin-restricted. Each method has its own state of each charge, which is the lowest that it found, except that one with a spread carrier has to be 0.7 eV lower to count, and one with a carrier trapped elsewhere 0.5 eV. Charges that weren't tried can be lower, as the film itself can trap further carriers. A bond is any contact within 0.45 Å of the covalent radii's sum that no third atom bridges at over 80°. Formation energies have the Fermi level at the method's own valence edge, and exchange atoms with rhombohedral Sb and Si. They leave out what the glass itself gained, where undoing the defect shows a gain. If the Sb held all the change, its formal valence would be the charge plus 4. An atom's spin or share is that in its Voronoi cell.", "charges_tried": ["+1", "0", "−1"], "site": "3 of 6", "place_angstrom": [9.86, 1.98, 7.73], "bonds_of_the_Si_that_was_there_in_r2scan": "N at 1.73, N at 1.74, N at 1.74, N at 1.79 Å", "the_host_cells_atoms_by_number_of_bonds_in_r2scan": {"N": {"2": 2, "3": 58, "4": 4}, "Si": {"4": 46, "5": 2}}, "structure_before_relaxing_made_from_the_r2scan_host": {"lattice_angstrom": [[10.363, -0.041, -0.136], [-0.044, 10.863, -0.003], [-0.137, -0.004, 10.615]], "positions_angstrom": {"N1": [3.04, 2.51, 8.43], "N2": [-0.09, 9.05, 1.24], "N3": [1.96, 9.87, 6.26], "N4": [-0.07, 11.38, 4.75], "N5": [0.28, 3.41, 8.57], "N6": [6.81, 1.57, 6.49], "N7": [0.49, 6.35, 8.91], "N8": [5.92, 7.85, 3.99], "N9": [4.31, 0.57, 6.84], "N10": [3.05, 3.86, 4.14], "N11": [4.93, 1.54, 4.39], "N12": [10.06, 4.34, 0.41], "N13": [9.51, 6.53, 1.94], "N14": [2.11, 1.58, 4.83], "N15": [7.26, 5.48, 0.38], "N16": [8.99, 7.84, 4.51], "N17": [4.69, 0.67, 9.92], "N18": [4.78, 9.0, 10.05], "N19": [0.64, 0.8, 7.42], "N20": [9.69, 5.72, 6.24], "N21": [2.15, 7.24, 5.91], "N22": [6.83, 2.34, 9.8], "N23": [4.6, 6.34, 0.4], "N24": [0.63, 3.12, 2.92], "N25": [9.13, 1.8, 0.97], "N26": [2.05, 4.66, 6.71], "N27": [8.69, 7.51, 9.84], "N28": [7.23, 5.23, 6.66], "N29": [8.1, 3.93, 2.38], "N30": [4.66, 8.51, 6.81], "N31": [4.69, 3.41, 6.43], "N32": [3.4, 6.92, 8.5], "N33": [0.88, 5.75, 4.14], "N34": [4.54, 5.79, 5.53], "N35": [4.69, 3.61, 0.44], "N36": [1.81, 2.39, 0.62], "N37": [10.05, 8.76, 7.19], "N38": [7.55, 8.2, 1.79], "N39": [2.55, 10.18, 0.77], "N40": [6.65, 3.65, 4.76], "N41": [8.69, -0.62, 2.88], "N42": [6.31, 1.79, 1.8], "N43": [3.6, 1.41, 2.37], "N44": [8.1, 1.71, 3.92], "N45": [7.56, 7.81, 6.54], "N46": [8.73, 0.95, 8.56], "N47": [0.87, 8.62, 3.64], "N48": [9.04, 2.95, 6.47], "N49": [3.75, 7.38, 2.89], "N50": [0.96, 0.48, 2.42], "N51": [7.62, 5.99, 4.08], "N52": [3.59, 9.48, 4.52], "N53": [2.67, 10.45, 8.66], "N54": [5.63, 10.14, 2.57], "N55": [8.56, 5.0, 8.76], "N56": [6.17, 7.05, 8.76], "N57": [2.23, 7.42, 0.35], "N58": [7.39, 10.55, 0.2], "N59": [5.56, 5.2, 2.7], "N60": [2.22, 4.71, 9.71], "N61": [8.18, 10.38, 5.86], "N62": [0.71, 9.08, 9.41], "N63": [2.53, 4.99, 1.76], "N64": [6.62, 9.94, 8.14], "Si65": [3.51, 10.14, 10.1], "Si66": [7.54, 6.21, 9.46], "Si67": [3.42, 2.16, 3.93], "Si68": [7.61, 0.29, 7.33], "Si69": [-0.07, 7.1, 3.56], "Si70": [3.61, 1.02, 8.36], "Si71": [1.25, 0.56, 5.87], "Si72": [4.93, 6.43, 3.76], "Si73": [6.28, 8.32, 7.52], "Si74": [5.98, 10.22, 9.72], "Si75": [1.0, 5.84, 5.91], "Si76": [5.22, 0.94, 2.8], "Si77": [3.81, 9.92, 6.21], "Si78": [7.52, 7.58, 3.44], "Si79": [2.05, 8.69, 4.9], "Si80": [8.7, 0.21, 4.36], "Si81": [7.75, 2.52, 5.39], "Si82": [1.98, 3.71, 8.28], "Si83": [2.07, 6.41, 9.5], "Si84": [8.74, 4.54, 7.14], "Si85": [10.15, 4.77, 9.37], "Si86": [2.92, 3.82, 0.46], "Si87": [9.01, 7.86, 0.9], "Si88": [2.27, 0.89, 1.43], "Si89": [0.0, 9.91, 2.71], "Si90": [6.99, 4.6, 3.44], "Si91": [5.61, 5.08, 0.93], "Si92": [0.8, 1.6, 3.7], "Si93": [5.21, 1.77, 6.05], "Si94": [1.71, 4.5, 3.22], "Si95": [7.26, 9.9, 1.81], "Si96": [1.07, 9.98, 7.97], "Si97": [3.63, 7.11, 6.8], "Si98": [0.2, 2.86, 1.2], "Si99": [5.88, 4.57, 6.0], "Si100": [3.42, 4.32, 5.73], "Si101": [7.94, 2.22, 2.23], "Si102": [5.66, 2.2, 0.15], "Si103": [3.22, 6.58, 1.46], "Si104": [8.75, 5.05, 1.27], "Si105": [8.83, 8.81, 6.04], "Si106": [4.71, 7.31, 9.63], "Si107": [1.38, 8.93, 0.37], "Si108": [10.0, 7.84, 8.69], "Si109": [8.15, 6.4, 5.68], "Si110": [8.03, 1.26, 10.16], "Si111": [4.7, 8.87, 3.36], "Sb112": [9.86, 1.98, 7.73]}}, "gap_in_hse06_ev": 4.19, "gap_in_r2scan_ev": 3.3, "levels": [{"charges": "+1/0", "above_valence_edge_in_hse06_ev": 1.98, "below_conduction_edge_in_hse06_ev": 2.2, "above_valence_edge_in_r2scan_ev": 1.29}, {"charges": "0/−1", "above_valence_edge_in_hse06_ev": 1.48, "below_conduction_edge_in_hse06_ev": 2.71, "above_valence_edge_in_r2scan_ev": 0.82}, {"charges": "+1/−1", "above_valence_edge_in_hse06_ev": 1.73, "below_conduction_edge_in_hse06_ev": 2.46, "above_valence_edge_in_r2scan_ev": 1.05}], "vertical_levels": [{"from_charge": "+1", "to_charge": "0", "above_valence_edge_in_hse06_ev": 3.71, "below_conduction_edge_in_hse06_ev": 0.48}, {"from_charge": "0", "to_charge": "+1", "above_valence_edge_in_hse06_ev": 0.41, "below_conduction_edge_in_hse06_ev": 3.78}, {"from_charge": "0", "to_charge": "−1", "above_valence_edge_in_hse06_ev": 3.07, "below_conduction_edge_in_hse06_ev": 1.12}], "u_by_charge_in_hse06_ev": {"0": -0.5}, "states_in_hse06": [{"charge": "+1", "unpaired_electrons": 0, "lowest_of_the_charges_tried_at_fermi_levels": "below 1.73 eV", "formation_energy_in_r2scan_ev": 4.34, "correction_included_in_hse06_ev": 0.4, "bonds_of_the_added_Sb": "N at 1.91, N at 1.92, N at 1.94, N at 1.98 Å", "unpaired_electrons_tried_in_either_method": [0], "starts": {"HSE06": 1, "r²SCAN": 13}, "largest_force_ev_per_angstrom": 0.04, "relaxed_positions_of_atoms_that_moved_over_0.15_angstrom": {"N5": [0.37, 3.57, 8.59], "N19": [0.77, 0.67, 7.39], "N46": [8.64, 0.74, 8.63], "N48": [8.99, 3.08, 6.38]}}, {"charge": "0", "unpaired_electrons": 1, "carriers": "on or beside the defect", "formation_energy_in_r2scan_ev": 5.63, "bonds_of_the_added_Sb": "N at 1.94, N at 2.00, N at 2.08, N at 2.08 Å", "atoms_with_most_spin": [{"atom": "Sb112", "spin": 0.37}, {"atom": "N5", "spin": 0.24, "from_the_added_atom_angstrom": 2.1, "bonds": "Si at 1.72, Si at 1.75, Sb at 2.08, Si at 2.10 Å"}, {"atom": "N46", "spin": 0.2, "from_the_added_atom_angstrom": 2.0, "bonds": "Si at 1.74, Si at 1.78, Sb at 2.00 Å"}], "unpaired_electrons_tried_in_either_method": [1], "starts": {"HSE06": 1, "r²SCAN": 13}, "largest_force_ev_per_angstrom": 0.017, "relaxed_positions_of_atoms_that_moved_over_0.15_angstrom": {"N1": [2.78, 2.46, 8.35], "N5": [0.29, 3.93, 8.31], "N7": [0.5, 6.48, 9.04], "N19": [0.66, 0.63, 7.36], "N26": [2.17, 4.78, 6.68], "N46": [8.55, 0.6, 8.65], "Si82": [2.03, 3.89, 8.22], "Si84": [8.93, 4.54, 7.19], "Si85": [10.13, 4.95, 9.42], "Sb112": [9.93, 1.94, 8.1]}}, {"charge": "−1", "unpaired_electrons": 0, "carriers": "on or beside the defect", "lowest_of_the_charges_tried_at_fermi_levels": "above 1.73 eV", "formation_energy_in_r2scan_ev": 6.45, "correction_included_in_hse06_ev": 0.0, "bonds_of_the_added_Sb": "N at 1.95, N at 2.03, N at 2.15 Å", "unpaired_electrons_tried_in_either_method": [0, 2], "starts": {"HSE06": 1, "r²SCAN": 28}, "largest_force_ev_per_angstrom": 0.029, "relaxed_positions_of_atoms_that_moved_over_0.15_angstrom": {"N1": [2.66, 2.36, 8.34], "N4": [-0.07, 11.25, 4.65], "N5": [0.22, 3.67, 8.4], "N19": [0.6, 0.51, 7.37], "N37": [10.1, 8.61, 7.15], "N46": [8.63, 0.81, 8.67], "N48": [9.12, 3.03, 6.16], "Si84": [8.95, 4.37, 7.14], "Si96": [1.12, 9.78, 7.87], "Si109": [8.14, 6.28, 5.79], "Sb112": [10.52, 1.55, 8.8]}}]}